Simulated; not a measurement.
{"subject": "Segregation of H to the coincidence interface of Mo(110) with β-Si3N4(0001)", "series": ["Guests at the coincidence interface of Mo(110) with β-Si3N4(0001), in which the guest changes", "H at the interfaces of Mo (bcc), in which the other material or the faces that meet changes"], "method": "Plane-wave PAW r²SCAN, at a cutoff of 510 eV, with no spin–orbit coupling, zero-point energy or entropy. The periodic cell has 202 sites and one guest for every 1.05 nm² of the interface, 7.7 Å from its images. Its size is fixed, and its second interface, whose atoms are held, is 13.0 Å away across the Mo. The learned potential PET-MAD proposed forms at the interface from 108 starts. r²SCAN relaxed 7 of those forms, mostly the likeliest to be lowest. The perfect crystal, in a cell of 128 sites, was searched likewise. The starts had the guest both on sites and in holes, and an atom that it replaces goes to the perfect crystal. A guest beside a vacancy wasn't tried, and a large one may lie lower there. Nor was it tried on the sites of the Si3N4 or inside that, where it may lie lower. Relaxations ran to 0.015 eV/Å, looser than the program's default, on 3 k-points with a Gaussian smearing of 0.25 eV. Each energy is a single point on 24 k-points, at a smearing of 0.15 eV, with a search for lower electronic states, extrapolated to no smearing. In those the program solves a few k-points and interpolates to the rest, which isn't its default, and the search's trials take a coarser mesh. The other cells' meshes are about as dense. The other methods are such single points on r²SCAN's lowest structures, scaled to their own volume of Mo: PBEsol (480 eV, lengths × 0.9932) and RPBE (480 eV, lengths × 1.008). Neighbours are an element's atoms up to 1.25 times as far as its nearest. A segregation energy is a form's energy less that of the guest's lowest form in the perfect crystal, so a negative one means that the interface binds it. Whether the guest would dissolve or precipitate isn't tested.", "known_errors": "In our tests on 6 cases at interfaces, twice the area moved the lowest segregation energy by 0.04 eV on average (8% of the mean size, and at most 0.11 eV), and the change in the work of separation by 0.07 eV on average (8% of the mean size, and at most 0.18 eV). Harder searches on other potentials found a form over 0.05 eV lower, in the bulk or at the interface, in none of 20 random cases, and on the faces in 4 of 20. None of those tests had a compound wire or SiO2. ", "lab_check": "Too few measurements could be compared to pass or fail our segregation energies at interfaces. Against the only one, a loosely measured enthalpy at Al's interface with Al₂O₃, r²SCAN bound the guest too weakly, by 57% of the measured size.", "clean_interface": {"method": "r²SCAN", "surface_cells_of_wire_and_partner": [15, 2], "angle_between_their_shortest_lattice_vectors_deg": 19.5, "wire_strain_percent": 0, "partner_principal_strains_percent": [3.6, 1.5], "wire_thickness_A": 13.0, "partner_thickness_A": 12.1, "wire_atoms_in_a_full_layer": 15, "wire_atoms_added_at_the_interface": 0, "wires_outer_layers": [{"atoms": 15, "spacing_from_the_partners_first_layer_A": 1.93}], "pairs_across_the_interface": {"Mo-N": {"shortest_A": 2.11, "within_2.7_A": {"pairs_per_nm2": 15.2, "mean_A": 2.3}}, "Mo-Si": {"shortest_A": 2.39, "within_3.18_A": {"pairs_per_nm2": 18.0, "mean_A": 2.68}}}, "work_of_separation_J_m2": 3.3, "parted_face": "The faces keep the interface's own arrangement or number of atoms, so they aren't both perfect.", "work_of_adhesion_against_a_perfect_face_J_m2": 3.16, "work_of_parting_one_layer_within_the_wire_J_m2": 5.85, "found_by": "learned potentials' searches over translations and the number of the wire's atoms, with the lowest forms relaxed in r²SCAN. The orientation and termination were chosen, and the interface was kept sharp."}, "in_the_perfect_crystal": [{"form": "interstitial", "r²SCAN": {"nearest_site_of_the_clean_cell_A": 1.76, "guest_to_neighbours_A": {"Mo": [1.83, 1.83, 1.83, 1.83]}, "guest_Voronoi_volume_A3": 8.8, "largest_move_of_the_host_A": 0.07, "guest_Bader_charge_e": -0.56}}], "at_the_interface": [{"form": "interstitial, 0.3 Å from the plane, towards the Si3N4", "such_places_per_nm2": 0.95, "r²SCAN": {"nearest_site_of_the_clean_cell_A": 1.82, "guest_to_neighbours_A": {"Mo": [1.8, 1.99], "Si": [2.19, 2.58]}, "guest_Voronoi_volume_A3": 13.4, "largest_move_of_the_host_A": 0.13, "guest_Bader_charge_e": -0.37, "segregation_energy_eV": -1.09}}, {"form": "interstitial, on the plane", "such_places_per_nm2": 0.95, "r²SCAN": {"nearest_site_of_the_clean_cell_A": 1.85, "guest_to_neighbours_A": {"Mo": [1.88, 1.95, 1.97]}, "guest_Voronoi_volume_A3": 13.3, "largest_move_of_the_host_A": 0.11, "guest_Bader_charge_e": -0.43, "segregation_energy_eV": -0.99}}, {"form": "interstitial, 0.2 Å from the plane", "such_places_per_nm2": 0.95, "r²SCAN": {"nearest_site_of_the_clean_cell_A": 1.77, "guest_to_neighbours_A": {"Mo": [1.87, 1.92, 1.96], "N": [2.42, 2.57, 2.95]}, "guest_Voronoi_volume_A3": 10.7, "largest_move_of_the_host_A": 0.11, "guest_Bader_charge_e": -0.44, "segregation_energy_eV": -0.84}}, {"form": "interstitial, 0.2 Å from the plane", "such_places_per_nm2": 0.95, "r²SCAN": {"nearest_site_of_the_clean_cell_A": 1.76, "guest_to_neighbours_A": {"Mo": [1.89, 1.89, 1.98], "N": [2.43, 2.65, 2.76]}, "guest_Voronoi_volume_A3": 10.6, "largest_move_of_the_host_A": 0.12, "guest_Bader_charge_e": -0.43, "segregation_energy_eV": -0.83}}, {"form": "interstitial, 0.2 Å from the plane", "such_places_per_nm2": 0.95, "r²SCAN": {"nearest_site_of_the_clean_cell_A": 1.84, "guest_to_neighbours_A": {"Mo": [1.89, 1.92, 1.93], "Si": [2.31], "N": [2.5, 2.56, 3.06]}, "guest_Voronoi_volume_A3": 12.2, "largest_move_of_the_host_A": 0.09, "guest_Bader_charge_e": -0.43, "segregation_energy_eV": -0.8}}, {"form": "in place of Mo, 2.0 Å from the plane", "such_places_per_nm2": 0.95, "r²SCAN": {"site_without_the_guest": {"neighbours": "2 N at a mean 2.40 Å, 2 Si at a mean 2.63 Å and 10 Mo at a mean 2.96 Å", "Voronoi_volume_A3": 14.8}, "guest_off_that_site_A": 1.33, "guest_to_neighbours_A": {"Mo": [1.92, 1.99, 2.0]}, "guest_Voronoi_volume_A3": 13.2, "largest_move_of_the_host_A": 0.52, "guest_Bader_charge_e": -0.43, "segregation_energy_eV": 0.0}}], "lowest_form": {"segregation_energy_eV": {"r²SCAN": -1.09, "PBEsol": -1.02, "RPBE": -1.02}, "agreement": "The methods agree on the sign. In r²SCAN, PBEsol and RPBE the interface binds the guest. They span 0.07 eV, or 6% of the largest."}, "cohesion": {"method": "The cell is parted between its two materials by 13 Å of vacuum, with a dipole correction, and relaxed. The change in the work of separation is the guest's energy on the faces less that in its lowest form at the interface (Rice and Wang's measure), so a positive one strengthens it and a negative one embrittles it. This is ideal brittle parting, with no plasticity, and it matters only as far as the guest gathers there. r²SCAN relaxed 3 of the potential's forms on the faces. The two materials stay joined at the cell's second interface.", "lab_check": "This sort missed its lab check, of the sign of a guest's effect on adhesion. With the guest in the lowest form that counted on either face, r²SCAN (in some cases r²SCAN+rVV10) had the right sign in 12 of 13 cases where it lowers a measured adhesion, and in 6 of 11 where it raises one (3 of 11 before we found values on oxides' faces unsound, and stopped counting them). With the guest kept on the wire's face those were 9 of 13 and 9 of 11. Most of the measurements are loose, and a bare face can be far more reactive than a real one.", "doubts": ["Some of these results are doubtful; see the notes after them."], "with_the_guest_on_the_face_of_the_wire": {"form": "added, 1.1 Å beyond the outermost plane of the face of Mo", "r²SCAN": {"guest_to_neighbours_A": {"Mo": [1.94, 2.01, 2.02]}, "largest_move_of_the_host_A": 0.04, "guest_Bader_charge_e": -0.5, "change_in_work_function_eV": 0.0, "segregation_energy_eV": -1.39}, "change_in_work_of_separation_eV_per_guest": {"r²SCAN": -0.3, "PBEsol": -0.32, "RPBE": -0.3}}, "with_the_guest_on_the_face_of_the_other_material": {"form": "added, 0.7 Å beyond the outermost plane of the face of Si3N4", "r²SCAN": {"guest_to_neighbours_A": {"N": [1.01]}, "largest_move_of_the_host_A": 0.61, "guest_Bader_charge_e": 0.42, "change_in_work_function_eV": -0.47}}, "notes_on_the_results": {"doubts": ["So its faces are metastable, and the value of a guest that disturbs them is unsure by up to about 0.9 eV.", "The bare Si3N4 is rough and soft. "]}}, "structure": {"about": "The lowest form at the interface, relaxed in r²SCAN, in Å, from the guest outwards. The interface is normal to z.", "cell": [[0.0, 7.718, 0.0], [-13.643, 0.0, 0.0], [-1.589, -1.195, 25.086]], "atoms": "H 0.00 0.00 0.00; Mo -1.29 0.14 -1.24; Mo 1.39 0.07 -1.42; Si -1.62 -1.33 0.63; N -0.26 -2.38 0.93; Si 2.48 0.12 0.72; N 1.92 1.84 0.56; N -2.61 1.03 0.30; Mo -0.19 -2.49 -1.38; N 1.94 -0.68 2.17; Mo 0.53 2.68 -1.26; Si 0.97 -2.13 2.16; N -2.28 -0.95 2.16; N -0.36 2.81 2.14; Si 1.39 2.61 2.04; Mo 2.44 -2.40 -1.25; Mo -2.31 2.61 -1.11; Si -3.07 0.59 1.97; Mo 0.52 -1.16 -3.52; Mo -0.43 1.47 -3.47; Si -0.89 3.68 0.75; Mo -3.11 -2.38 -1.18; N -0.03 -2.07 3.60; Mo -4.05 0.28 -1.07; Mo -2.24 -1.14 -3.43; N 4.23 0.30 0.81; N 1.83 1.76 3.51; Mo 3.20 2.65 -1.26; Si -1.79 -1.89 3.54; Si 2.55 0.16 3.58; Mo 4.19 0.17 -1.43; Mo 2.34 1.44 -3.53; N -2.55 1.42 3.44; N 2.05 -3.48 2.02; N -2.59 -3.73 0.53; Si -1.46 2.80 3.49; Mo -3.13 1.40 -3.46; Mo 3.25 -1.19 -3.51; N 4.27 -2.41 0.67; N -4.83 0.35 1.87; Si 4.88 1.93 0.74; N -4.90 -2.20 0.65; Si 3.80 -3.29 2.06; Mo -1.32 4.00 -3.46; N 2.04 -0.66 5.02; Mo 1.45 3.96 -3.47; Si 0.97 -2.07 5.02; N -2.51 -3.50 3.44; Si 5.38 -1.04 0.73; N -2.29 -1.04 4.98; N 4.31 0.34 3.56; N -0.47 2.75 4.94; Si 1.30 2.62 4.93; N 4.50 2.83 2.17; Si -3.04 0.55 4.90; Mo 5.09 -2.55 -1.29; Si -4.34 -3.87 0.66; Mo -1.30 0.15 -5.70; Mo -5.00 2.74 -1.47; Mo 1.41 0.14 -5.72; Si -5.49 -1.29 2.01; N 4.30 -2.47 3.54; Mo -4.96 -1.15 -3.41; N -4.85 3.10 2.13; Mo -0.40 -2.44 -5.70; Mo 5.07 1.43 -3.52; Mo 0.51 2.71 -5.72; N 2.02 -3.49 4.96; N -5.01 -2.10 3.50; Si 5.02 1.95 3.58; Mo -5.91 -2.35 -1.20; Si -5.94 1.74 1.99; Si 5.37 -1.08 3.57; Mo 2.33 -2.44 -5.72; Mo -4.02 4.01 -3.45; Si -4.28 -3.71 3.51; Mo -2.22 2.72 -5.70; Mo 6.00 2.74 -1.35; Mo 4.16 3.99 -3.52; N -0.02 -2.03 6.44; N 6.40 -1.11 2.14; N 6.62 1.66 0.61; Mo -6.74 0.23 -1.22; N -4.80 0.35 4.89; N 1.81 1.78 6.37; Mo -3.12 -2.41 -5.69; Si 2.57 0.19 6.45; Si -1.80 -1.90 6.44; Mo -4.02 0.15 -5.70; Mo -5.86 1.37 -3.53; N -2.52 1.37 6.36; Mo 5.98 -1.16 -3.50; Si 3.79 -3.31 4.98; Mo 4.16 0.14 -5.73; Si -1.46 2.78 6.38; Mo 3.25 2.70 -5.74; N 4.55 2.82 5.01; Si -5.51 -1.26 4.94; N -4.78 3.18 4.96; N -2.51 -3.51 6.40; N 4.33 0.36 6.48; Si -5.85 1.77 4.93; N -6.86 1.77 3.50; Mo -4.93 2.72 -5.72; Mo 5.06 -2.43 -5.73; Mo 0.52 -1.15 -7.96; Mo -0.40 1.44 -7.95; N 4.31 -2.47 6.41; N 6.36 -1.09 5.00; Si 0.98 -2.03 7.87; N 2.05 -0.63 7.90; N -2.31 -1.08 7.89; N -0.46 2.78 7.80; Mo -2.21 -1.13 -7.93; Si 1.31 2.66 7.79; Si -3.03 0.53 7.81; N -5.03 -2.12 6.38; Mo 2.34 1.42 -7.95; Si 5.05 1.97 6.45; Si 5.37 -1.06 6.45; Mo -5.83 -2.42 -5.70; Si -4.27 -3.71 6.41; Mo -3.11 1.44 -7.93; Mo 3.24 -1.15 -7.95; Mo 6.87 4.01 -3.55; Mo 5.99 2.72 -5.73; N 2.03 -3.45 7.88; Mo 6.89 0.14 -5.70; Mo -1.30 4.02 -7.93; Mo 1.42 3.98 -7.95; N -4.79 0.34 7.83; Si 3.81 -3.29 7.86; Mo -4.94 -1.14 -7.93; N -0.05 -1.98 9.28; N -6.83 1.80 6.38; N 4.55 2.82 7.89; Mo 5.05 1.43 -7.96; N 1.88 1.83 9.19; N -2.45 1.36 9.22; Si -5.51 -1.28 7.83; Si 2.56 0.24 9.35; N -4.75 3.15 7.85; Si -1.82 -1.92 9.38; Mo -4.01 4.01 -7.93; Si -1.42 2.79 9.27; Mo 4.16 3.98 -7.96; Si -5.84 1.76 7.82; Mo -5.84 1.44 -7.95; Mo 5.98 -1.14 -7.93; Mo -1.31 0.15 -10.17; Mo 1.43 0.12 -10.20; N -2.49 -3.54 9.37; N 4.33 0.36 9.49; N 4.36 -2.42 9.26; Mo 0.51 2.72 -10.14; Mo -0.40 -2.42 -10.24; N -4.99 -2.19 9.22; Mo 2.33 -2.48 -10.16; N -7.27 -1.07 7.89; Mo -2.21 2.77 -10.18; Si 5.01 1.98 9.37; Si 5.42 -1.05 9.39; Mo -3.12 -2.38 -10.16; Si 0.92 -1.89 10.70; Si -4.24 -3.77 9.34; Mo -4.04 0.16 -10.16; N -0.34 2.85 10.59; N 1.92 -0.46 10.79; Mo 4.16 0.16 -10.16; Si 1.36 2.70 10.58; Mo 3.26 2.68 -10.27; Si -3.02 0.58 10.67; N -2.34 -1.14 10.90; Mo 6.89 4.00 -7.93; N 2.08 -3.36 10.75; Mo 5.10 -2.47 -10.10; N -4.75 0.30 10.59; Mo -4.94 2.76 -10.17; N -6.87 1.79 9.25; Si 3.87 -3.17 10.75; Mo -5.83 -2.42 -10.12; N 4.41 2.87 10.74; Si -5.41 -1.33 10.67; N -4.68 3.00 10.73; Mo 6.00 2.73 -10.24; Mo 6.91 0.22 -10.12; Si -5.85 1.67 10.65; Mo -0.33 1.40 -12.30; Mo 0.52 -1.06 -12.42; Mo 3.19 -1.34 -12.17; Mo -2.20 -1.02 -12.44; Mo 2.37 1.45 -12.42; Mo -3.19 1.50 -12.24; N -7.14 -1.04 10.78; Mo 3.40 0.01 12.54; Mo 1.28 3.90 -12.44; Mo -1.38 3.98 -12.45; Mo -4.98 -1.06 -12.35; Mo 5.98 -1.12 -12.11; Mo -4.03 4.23 -12.37; Mo 4.27 4.02 -12.44; Mo -5.91 1.42 -12.47; Mo 6.98 3.98 -12.48"}, "run_times": ["relaxations with the learned potential PET-MAD, which propose the guest's sites, 4 runs (128 to 202 atoms): 63 to 909 s each on 16 vCPUs (AMD EPYC, Intel Xeon).", "r²SCAN relaxation, 13 runs (128 to 203 atoms): 151 to 906 s each on 8 vCPUs (AMD EPYC, Intel Xeon).", "r²SCAN single point, with a search for lower electronic states, in the DFT code, 10 runs (128 to 203 atoms): 35 to 76 s each on one H200.", "PBEsol stresses of the perfect crystal, for its lattice, in the DFT code (1 atoms): 5 s on 16 vCPUs (AMD EPYC).", "PBEsol single point, with a search for lower electronic states, in the DFT code, 3 runs (129 to 203 atoms): 26 to 39 s each on one H200.", "PBEsol single point, with a search for lower electronic states, in the DFT code (128 atoms): 269 s on 16 vCPUs (AMD EPYC).", "RPBE stresses of the perfect crystal, for its lattice, in the DFT code (1 atoms): 4 s on 16 vCPUs (AMD EPYC).", "RPBE single point, with a search for lower electronic states, in the DFT code, 5 runs (129 to 203 atoms): 21 to 45 s each on one H200.", "RPBE single point, with a search for lower electronic states, in the DFT code (128 atoms): 164 s on 16 vCPUs (AMD EPYC).", "r²SCAN single point, with a search for lower electronic states, in the DFT code, 2 runs (202 to 203 atoms): 48 to 79 s each on one H100.", "PBEsol single point, with a search for lower electronic states, in the DFT code, 3 runs (202 to 203 atoms): 24 to 58 s each on one H100.", "r²SCAN relaxation, 4 runs (202 to 203 atoms): 18 to 24 s each on one H200.", "r²SCAN relaxation, 2 runs (202 to 203 atoms): 28 to 38 s each on one H100.", "RPBE single point, with a search for lower electronic states, in the DFT code (203 atoms): 45 s on one H100."]}